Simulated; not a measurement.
{"material": "amorphous SiO₂/largely crystalline HfO₂ with an oxide layer of 75% Ce and 25% Al", "family": "dipole layers between amorphous silica and largely crystalline hafnia", "design": {"dopant": "Al", "codopant": "Ce", "share": 75}, "added_cations_1e14_per_cm2": {"Al": 1.81, "Ce": 5.44}, "method": "Learned potentials made this structure. NEP89 quenched the two films, and PET-MAD relaxed them, and then, with every mass set to 25 u, melted the middle of the stack at 5000 K, held it at 3200 K for 4.5 ps, cooled it to 1400 K in 9 ps and then to 100 K, and relaxed it. r²SCAN at 500 eV (PAW, Γ point, dipole correction) then relaxed it for up to 12 steps, towards 0.12 eV/Å. Atoms tagged 0 stayed where the potentials put them, and those tagged 2 moved as one body. The undoped stacks' and crystalline oxides' values were calculated beforehand in the DFT code, with the same PAW files. A threshold shift is the vacuum step of a blank, which is the same stack with a layer of HfO₂, less this stack's.", "check_against_measurements": "This method missed its check: for six elements, differences between mean shifts were 0.32 V off, where 0.25 was allowed and predicting no change gives 0.44. That supports a large change's direction, and not its size. The other quantities are unchecked. Measured with Al alone, in other stacks: +40 mV for each 10¹⁴/cm² (Suarez-Segovia et al., IEEE Electron Device Letters), and +0.12 V for 0.56 nm of its oxide (Zheng et al., IEEE Transactions on Electron Devices, 2022). No measured shift was compared for Ce.", "limits": "There is no silicon channel, gate metal or fixed charge, and the layer was put at the interface by hand. The potentials have no explicit long-range electrostatics. PET-MAD's energies favour large dipoles more than r²SCAN's do, so it probably exaggerates differences between layers. The slab's free faces can set its gap. The melt's height is fixed by an assumed volume for each oxide, which the added thickness mostly repeats.", "note": "This is one small glass. Its step scatters from glass to glass by 0.6 to 1.2 V, depending on the layer, so only the mean of many is a prediction. A state's shares are as the DFT code divides it among the atoms, and another division would give other shares.", "zero_of_the_shifts": "The blank only adds HfO₂ to HfO₂, which should shift nothing, yet its vacuum step lies 0.26 ± 0.05 V from that of the stack with no layer, for an unknown cause. So the zero of these shifts is unsure by about that much, and those from the blank were mostly more negative than the measured ones.", "threshold_shift_of_all_cells_V": {"mean": -0.369, "standard_error": 0.062, "cells": 121, "mean_from_the_stack_with_no_layer": -0.102}, "r2SCAN": {"vacuum_step_hafnia_less_silica_eV": -1.892, "slab_gap_eV": 1.483, "highest_filled_state_shares": {"O": 0.93, "Si": 0.01, "Hf": 0.02, "Ce": 0.04, "Al": 0.0}, "lowest_empty_state_shares": {"O": 0.04, "Si": 0.0, "Hf": 0.0, "Ce": 0.96, "Al": 0.0}, "threshold_shift_V": 0.232, "largest_force_left_eV_per_angstrom": 0.581, "dopants": {"Al": {"effective_coordination_number": 3.98, "oxygen_bond_angstrom": 1.778, "share_of_its_oxygens_on_Si": 0.5, "share_of_its_oxygens_on_Hf": 0.5}, "Ce": {"effective_coordination_number": 4.71, "oxygen_bond_angstrom": 2.217, "share_of_its_oxygens_on_Si": 0.42, "share_of_its_oxygens_on_Hf": 0.54}}, "Si_O_Si_bridges": 40, "oxygens_on_one_Si": 16, "O_O_bonds": 0}, "structure_from_the_learned_potentials": {"cell_angstrom": [10.5, 10.5, 29.0], "elements": "O O O O O O Si O O O O Si O Si O O O O O O Si Si O O O Si O O Si Si O O Si O O O Si Si O O O Si O Si O Si O O O O O Si Si Si O O Si Si O Si O Si O Si O O O Si O O O Si O Hf Hf O O Hf O Hf Hf O O Hf O O Hf O O O O O Hf Hf Hf O O O O O O Hf O Hf O O O Hf O Hf O Hf Hf Hf O O Hf O O O O O O Hf O O O O O O O O Hf O O O Hf Hf O O Hf Hf O O O O Ce Al O O O O Ce O Al O O O O O O Ce O O Ce Ce Ce", "tags": "01110010100100101010101110010100001011001011010001100111001001001101110112221122112222222111111122212222122211122111112121111222112112212122211111111111111111111111111", "positions_angstrom": [[5.513, 0.102, 5.482], [9.639, 0.689, 9.78], [10.469, 6.482, 12.027], [6.022, 6.903, 10.391], [1.048, 9.253, 6.245], [4.401, 6.578, 8.37], [4.334, 3.461, 9.667], [0.268, 1.223, 5.44], [4.175, 1.968, 10.44], [9.171, 1.807, 7.427], [7.974, 6.078, 5.312], [2.88, 1.315, 11.213], [6.774, 4.021, 6.291], [9.333, 6.546, 8.054], [7.949, 10.379, 11.789], [2.059, 8.61, 8.559], [5.394, 10.193, 12.328], [5.366, 3.629, 8.372], [9.294, 6.694, 9.67], [2.837, 3.448, 8.932], [5.157, 7.665, 9.313], [8.251, 4.642, 6.091], [2.17, 5.178, 12.737], [8.12, 7.355, 12.124], [6.415, 5.639, 13.017], [6.03, 10.327, 8.496], [4.247, 4.987, 6.328], [6.357, 0.378, 9.945], [10.263, 1.562, 8.579], [2.53, 8.776, 10.074], [8.074, 7.434, 7.499], [4.642, 2.486, 6.073], [9.298, 1.867, 5.807], [9.106, 3.44, 5.369], [9.925, 8.886, 10.948], [2.879, 0.58, 5.981], [6.507, 0.583, 11.557], [1.473, 6.069, 11.594], [4.71, 0.629, 7.955], [7.489, 8.835, 5.386], [0.67, 1.566, 14.558], [4.408, 0.924, 6.365], [2.038, 7.576, 11.082], [9.763, 1.271, 13.801], [7.22, 0.104, 7.442], [4.058, 9.353, 16.605], [5.75, 8.758, 8.259], [9.016, 5.047, 7.48], [2.831, 7.26, 6.425], [1.755, 2.542, 11.134], [2.351, 10.302, 10.682], [1.318, 0.357, 6.361], [1.547, 7.996, 7.151], [1.518, 3.575, 9.854], [3.936, 10.286, 15.308], [1.333, 5.116, 10.269], [7.268, 7.373, 6.066], [4.265, 6.544, 6.748], [7.088, 8.074, 14.449], [5.257, 3.793, 6.76], [1.049, 0.831, 7.898], [7.539, 6.791, 13.541], [5.643, 7.14, 6.106], [7.098, 10.354, 5.83], [4.604, 4.566, 10.828], [4.129, 8.627, 10.155], [0.276, 7.023, 7.434], [9.439, 10.415, 11.191], [4.344, 7.3, 12.665], [0.21, 3.025, 9.106], [8.124, 0.929, 5.168], [9.407, 7.353, 11.165], [6.043, 3.368, 16.183], [0.527, 1.839, 23.401], [0.528, 7.094, 23.399], [5.78, 2.992, 23.822], [7.603, 4.774, 18.197], [7.551, 9.584, 15.73], [9.282, 8.244, 23.824], [9.279, 9.679, 22.295], [0.585, 0.854, 19.626], [9.275, 9.905, 20.112], [2.273, 8.242, 23.825], [7.527, 7.096, 23.404], [7.527, 0.59, 21.814], [4.027, 0.59, 21.812], [2.278, 4.428, 22.302], [5.778, 8.243, 23.832], [9.278, 5.802, 23.773], [5.792, 4.96, 20.108], [5.812, 2.038, 19.896], [7.275, 7.633, 18.733], [4.129, 0.902, 19.615], [2.259, 8.547, 18.665], [7.582, 0.812, 19.585], [0.398, 4.759, 18.067], [7.531, 3.316, 22.008], [4.028, 5.841, 21.817], [0.531, 5.833, 21.82], [5.815, 9.893, 19.946], [0.529, 3.307, 22.01], [4.027, 7.092, 23.404], [5.775, 0.552, 23.769], [2.277, 9.677, 22.294], [0.404, 2.115, 17.943], [0.528, 8.557, 22.001], [2.281, 5.8, 23.774], [5.779, 4.432, 22.298], [9.151, 0.032, 14.72], [4.835, 1.779, 15.716], [7.579, 2.21, 18.118], [5.777, 9.68, 22.3], [9.282, 4.43, 22.301], [7.682, 5.963, 19.759], [2.229, 7.102, 20.034], [9.308, 4.608, 20.144], [3.896, 5.835, 19.727], [4.089, 4.643, 18.107], [2.276, 2.989, 23.83], [8.789, 2.552, 13.733], [4.028, 3.315, 22.013], [7.789, 10.043, 17.913], [2.232, 4.629, 20.127], [5.929, 3.485, 18.222], [4.636, 2.947, 14.053], [9.277, 0.549, 23.768], [4.029, 8.564, 22.015], [0.527, 0.583, 21.816], [4.403, 7.622, 18.934], [9.329, 1.906, 19.906], [7.527, 5.842, 21.82], [2.384, 1.913, 19.571], [9.296, 8.611, 18.477], [9.278, 2.991, 23.827], [5.776, 5.801, 23.772], [2.771, 8.36, 16.633], [7.528, 1.846, 23.397], [0.549, 5.976, 19.695], [7.527, 8.564, 22.013], [2.276, 0.547, 23.766], [4.027, 1.842, 23.398], [9.259, 3.354, 18.362], [2.273, 9.93, 20.191], [1.45, 4.521, 15.489], [3.029, 1.076, 12.793], [4.477, 1.994, 17.786], [2.243, 3.34, 17.697], [5.242, 6.02, 11.694], [2.825, 2.335, 15.844], [9.313, 8.511, 16.392], [0.606, 9.901, 18.15], [1.556, 9.019, 14.086], [6.844, 3.362, 13.842], [9.218, 3.857, 16.328], [5.843, 8.63, 18.629], [0.572, 7.388, 18.143], [6.573, 2.107, 12.118], [9.365, 7.137, 19.946], [6.511, 0.73, 15.273], [10.249, 0.704, 12.344], [5.616, 8.901, 16.838], [2.316, 3.201, 13.896], [8.558, 5.833, 14.378], [3.733, 10.08, 18.067], [3.724, 9.178, 13.032], [0.754, 9.837, 15.619], [10.122, 5.513, 15.872]]}, "structure_after_r2SCAN": {"cell_angstrom": [10.5, 10.5, 29.0], "elements": "O O O O O O Si O O O O Si O Si O O O O O O Si Si O O O Si O O Si Si O O Si O O O Si Si O O O Si O Si O Si O O O O O Si Si Si O O Si Si O Si O Si O Si O O O Si O O O Si O Hf Hf O O Hf O Hf Hf O O Hf O O Hf O O O O O Hf Hf Hf O O O O O O Hf O Hf O O O Hf O Hf O Hf Hf Hf O O Hf O O O O O O Hf O O O O O O O O Hf O O O Hf Hf O O Hf Hf O O O O Ce Al O O O O Ce O Al O O O O O O Ce O O Ce Ce Ce", "tags": "01110010100100101010101110010100001011001011010001100111001001001101110112221122112222222111111122212222122211122111112121111222112112212122211111111111111111111111111", "positions_angstrom": [[5.513, 0.102, 5.482], [9.606, 0.66, 9.72], [10.5, 6.531, 12.025], [6.109, 6.808, 10.3], [1.048, 9.253, 6.245], [4.401, 6.578, 8.37], [4.349, 3.406, 9.633], [0.268, 1.223, 5.44], [4.243, 1.888, 10.318], [9.171, 1.807, 7.427], [7.974, 6.078, 5.312], [2.992, 1.199, 11.103], [6.774, 4.021, 6.291], [9.333, 6.546, 8.054], [8.132, 10.324, 11.797], [2.059, 8.61, 8.559], [5.6, 10.037, 12.288], [5.366, 3.629, 8.372], [9.338, 6.53, 9.652], [2.837, 3.448, 8.932], [5.208, 7.63, 9.296], [8.251, 4.642, 6.091], [1.978, 5.227, 12.985], [8.158, 7.266, 11.979], [6.619, 5.482, 12.908], [6.03, 10.327, 8.496], [4.247, 4.987, 6.328], [6.455, 0.326, 9.939], [10.263, 1.562, 8.579], [2.569, 8.7, 10.06], [8.074, 7.434, 7.499], [4.642, 2.486, 6.073], [9.298, 1.867, 5.807], [9.106, 3.44, 5.369], [9.973, 8.792, 10.713], [2.879, 0.58, 5.981], [6.669, 0.493, 11.546], [1.493, 6.049, 11.683], [4.71, 0.629, 7.955], [7.489, 8.835, 5.386], [1.037, 1.757, 14.153], [4.408, 0.924, 6.365], [2.102, 7.52, 11.107], [10.142, 1.238, 13.51], [7.22, 0.104, 7.442], [4.768, 8.856, 16.246], [5.75, 8.758, 8.259], [9.016, 5.047, 7.48], [2.831, 7.26, 6.425], [1.89, 2.458, 11.146], [2.403, 10.24, 10.601], [1.318, 0.357, 6.361], [1.547, 7.996, 7.151], [1.556, 3.518, 9.905], [4.588, 9.828, 14.987], [1.414, 5.033, 10.416], [7.268, 7.373, 6.066], [4.265, 6.544, 6.748], [7.548, 7.825, 14.357], [5.257, 3.793, 6.76], [1.049, 0.831, 7.898], [7.82, 6.558, 13.406], [5.643, 7.14, 6.106], [7.098, 10.354, 5.83], [4.619, 4.457, 10.853], [4.172, 8.54, 10.198], [0.276, 7.023, 7.434], [9.56, 10.311, 11.078], [4.435, 6.998, 12.596], [0.222, 2.992, 9.193], [8.124, 0.929, 5.168], [9.456, 7.296, 11.065], [6.635, 2.997, 15.817], [1.224, 1.364, 22.958], [1.225, 6.619, 22.956], [6.477, 2.517, 23.38], [8.287, 4.342, 17.754], [8.15, 9.36, 15.485], [9.978, 7.768, 23.381], [9.975, 9.204, 21.853], [1.233, 0.381, 19.241], [9.991, 9.475, 19.687], [2.969, 7.766, 23.383], [8.224, 6.62, 22.962], [8.224, 0.114, 21.372], [4.724, 0.114, 21.37], [2.975, 3.953, 21.86], [6.475, 7.768, 23.389], [9.975, 5.326, 23.33], [6.495, 4.48, 19.668], [6.45, 1.585, 19.474], [8.008, 7.203, 18.3], [4.753, 0.415, 19.204], [2.901, 8.072, 18.156], [8.238, 0.426, 19.206], [1.05, 4.27, 17.673], [8.228, 2.841, 21.565], [4.724, 5.366, 21.375], [1.228, 5.357, 21.377], [6.484, 9.459, 19.562], [1.226, 2.831, 21.568], [4.724, 6.617, 22.961], [6.472, 0.076, 23.327], [2.973, 9.202, 21.851], [0.991, 1.562, 17.411], [1.224, 8.081, 21.558], [2.977, 5.324, 23.331], [6.476, 3.957, 21.856], [9.67, 0.138, 14.629], [5.311, 1.335, 15.368], [8.236, 1.799, 17.699], [6.474, 9.205, 21.857], [9.978, 3.955, 21.859], [8.381, 5.523, 19.327], [2.905, 6.647, 19.529], [9.972, 4.159, 19.707], [4.602, 5.418, 19.299], [4.771, 4.225, 17.687], [2.972, 2.513, 23.388], [9.169, 2.472, 13.224], [4.725, 2.84, 21.57], [8.409, 9.67, 17.614], [2.924, 4.174, 19.674], [6.582, 3.062, 17.855], [4.946, 2.78, 13.992], [9.973, 0.074, 23.325], [4.725, 8.088, 21.572], [1.224, 0.107, 21.373], [5.192, 7.178, 18.615], [10.021, 1.506, 19.468], [8.223, 5.367, 21.377], [3.004, 1.458, 19.151], [9.961, 8.193, 18.037], [9.975, 2.516, 23.385], [6.473, 5.326, 23.329], [3.683, 7.678, 16.291], [8.225, 1.37, 22.954], [1.219, 5.526, 19.25], [8.224, 8.088, 21.57], [2.973, 0.072, 23.324], [4.724, 1.366, 22.956], [9.907, 2.934, 17.907], [2.982, 9.459, 19.756], [2.302, 4.133, 15.414], [3.308, 0.955, 12.654], [5.081, 1.599, 17.397], [2.92, 2.947, 17.367], [5.411, 5.877, 11.611], [3.178, 1.6, 15.592], [9.924, 8.386, 16.024], [1.308, 9.451, 17.767], [2.034, 9.133, 14.121], [7.313, 3.332, 13.729], [9.942, 3.577, 15.842], [6.586, 8.204, 18.271], [1.195, 6.912, 17.625], [6.705, 2.013, 12.096], [10.068, 6.691, 19.513], [7.023, 0.443, 14.968], [10.576, 0.438, 12.162], [6.334, 8.589, 16.549], [2.859, 3.003, 13.633], [8.828, 5.486, 14.115], [4.299, 9.658, 17.62], [3.926, 8.946, 12.89], [1.308, 10.284, 15.522], [10.9, 5.17, 15.328]]}, "run_times": ["melt and quench of 2 cells with the learned potential PET-MAD, 64 runs (167 atoms): 2,063 to 5,557 s each on 4 vCPUs (AMD EPYC, Intel Xeon).", "r²SCAN relaxation, 128 runs (167 atoms): 404 to 10,695 s each on 16 vCPUs (AMD EPYC, Intel Xeon).", "HSE06 single point, 3 runs (167 atoms): 471 to 1,102 s each on 16 vCPUs (AMD EPYC, Intel Xeon)."]}